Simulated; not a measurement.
{"material": "amorphous SiO₂/largely crystalline HfO₂ with an oxide layer of Sr", "family": "dipole layers between amorphous silica and largely crystalline hafnia", "design": {"dopant": "Sr", "codopant": null, "share": 50}, "added_cations_1e14_per_cm2": {"Sr": 7.26}, "method": "Learned potentials made this structure. NEP89 quenched the two films, and PET-MAD relaxed them, and then, with every mass set to 25 u, melted the middle of the stack at 5000 K, held it at 3200 K for 4.5 ps, cooled it to 1400 K in 9 ps and then to 100 K, and relaxed it. r²SCAN at 500 eV (PAW, Γ point, dipole correction) then relaxed it for up to 12 steps, towards 0.12 eV/Å. Atoms tagged 0 stayed where the potentials put them, and those tagged 2 moved as one body. The undoped stacks' and crystalline oxides' values were calculated beforehand in the DFT code, with the same PAW files. A threshold shift is the vacuum step of a blank, which is the same stack with a layer of HfO₂, less this stack's.", "check_against_measurements": "This method missed its check: for six elements, differences between mean shifts were 0.32 V off, where 0.25 was allowed and predicting no change gives 0.44. That supports a large change's direction, and not its size. The other quantities are unchecked. Measured with Sr alone, in other stacks: the most negative of five caps of unknown dose (Kirsch et al., Applied Physics Letters, 2008), whose shifts were 0.25 to 0.6 V in size (Sivasubramani et al., VLSI Symposium 2007).", "limits": "There is no silicon channel, gate metal or fixed charge, and the layer was put at the interface by hand. The potentials have no explicit long-range electrostatics. PET-MAD's energies favour large dipoles more than r²SCAN's do, so it probably exaggerates differences between layers. The slab's free faces can set its gap. The melt's height is fixed by an assumed volume for each oxide, which the added thickness mostly repeats.", "note": "This is one small glass. Its step scatters from glass to glass by 0.6 to 1.2 V, depending on the layer, so only the mean of many is a prediction. A state's shares are as the DFT code divides it among the atoms, and another division would give other shares.", "zero_of_the_shifts": "The blank only adds HfO₂ to HfO₂, which should shift nothing, yet its vacuum step lies 0.26 ± 0.05 V from that of the stack with no layer, for an unknown cause. So the zero of these shifts is unsure by about that much, and those from the blank were mostly more negative than the measured ones.", "threshold_shift_of_all_cells_V": {"mean": -1.185, "standard_error": 0.085, "cells": 127, "mean_from_the_stack_with_no_layer": -0.909}, "r2SCAN": {"vacuum_step_hafnia_less_silica_eV": -0.724, "slab_gap_eV": 3.823, "highest_filled_state_shares": {"O": 0.95, "Si": 0.02, "Hf": 0.0, "Sr": 0.03}, "lowest_empty_state_shares": {"O": 0.45, "Si": 0.0, "Hf": 0.55, "Sr": 0.0}, "threshold_shift_V": 0.176, "largest_force_left_eV_per_angstrom": 0.086, "dopants": {"Sr": {"effective_coordination_number": 5.3, "oxygen_bond_angstrom": 2.536, "share_of_its_oxygens_on_Si": 0.49, "share_of_its_oxygens_on_Hf": 0.63}}, "Si_O_Si_bridges": 41, "oxygens_on_one_Si": 14, "O_O_bonds": 0}, "structure_from_the_learned_potentials": {"cell_angstrom": [10.5, 10.5, 29.0], "elements": "O O Si Si O O O O O Si O O O Si Si Si O O Si O Si O O Si O Si O Si O O O O O O O Si Si O Si O Si Si Si O O O Si Si O Si O O O O Si O O Si O O O O O O Si O O O O O Si O Hf O O O O Hf Hf Hf O O O O O Hf O Hf O Hf O O O O Hf Hf O O Hf O O O Hf Hf Hf O O O O Hf O O Hf O O Hf Hf O O O O O O O O Hf O Hf O O O O Hf O O O Hf Hf O Hf O O Hf O Sr O O Sr O Sr O O O Sr Sr Sr O Sr O Sr", "tags": "0101110001010011111010110011101101100000001000010100000110111011010100112212122211112121211122221212111212221122211211221221111211121221222112121111111111111111", "positions_angstrom": [[4.548, 9.423, 6.257], [9.903, 3.591, 9.244], [1.286, 8.733, 8.866], [0.748, 2.761, 9.621], [4.039, 2.755, 10.835], [3.732, 0.192, 10.364], [8.358, 1.677, 8.427], [8.595, 7.397, 7.721], [8.01, 4.345, 7.532], [4.684, 6.608, 10.22], [7.079, 8.586, 5.768], [9.398, 0.23, 11.487], [4.397, 6.359, 8.644], [4.321, 5.8, 7.148], [3.907, 9.461, 11.466], [10.211, 9.38, 11.066], [9.085, 8.64, 10.094], [3.578, 5.844, 17.121], [8.198, 6.179, 14.11], [0.946, 1.65, 8.409], [9.353, 7.309, 9.145], [2.76, 8.645, 8.179], [5.946, 1.323, 9.676], [6.681, 4.353, 16.124], [8.089, 6.135, 5.541], [7.242, 4.876, 6.188], [5.294, 9.638, 12.313], [4.323, 1.582, 9.742], [2.728, 9.377, 12.541], [6.336, 0.711, 5.285], [7.096, 4.062, 10.921], [3.853, 5.426, 10.939], [6.229, 2.314, 7.325], [6.227, 1.811, 18.257], [5.262, 3.675, 15.795], [0.662, 1.818, 6.798], [0.393, 9.435, 6.191], [3.767, 2.085, 8.259], [6.037, 2.273, 5.727], [2.039, 2.406, 6.223], [8.977, 3.139, 7.996], [6.831, 1.205, 8.325], [10.189, 1.494, 12.28], [0.237, 0.528, 5.892], [6.647, 10.227, 7.704], [4.456, 2.57, 5.586], [3.451, 2.866, 6.842], [7.552, 5.545, 10.972], [1.895, 8.942, 5.75], [3.013, 4.03, 11.005], [9.952, 2.892, 6.714], [6.951, 3.549, 5.216], [3.434, 4.455, 7.124], [9.718, 8.455, 5.598], [8.378, 7.651, 6.133], [0.634, 2.038, 11.045], [1.951, 3.857, 9.755], [3.227, 8.516, 6.605], [9.362, 2.619, 13.025], [0.659, 0.717, 13.304], [2.18, 10.347, 15.328], [3.613, 6.975, 6.277], [9.682, 10.072, 18.188], [4.079, 8.049, 10.646], [6.135, 9.835, 6.207], [8.228, 5.969, 12.447], [0.512, 7.299, 9.043], [6.273, 6.622, 10.687], [0.296, 9.447, 7.804], [5.799, 5.492, 6.581], [5.613, 10.483, 13.797], [1.112, 9.541, 10.247], [1.399, 0.178, 22.255], [5.234, 8.933, 21.776], [1.572, 7.412, 14.695], [0.031, 0.182, 23.728], [0.917, 0.079, 20.178], [9.236, 1.928, 23.355], [1.398, 7.179, 22.254], [9.236, 8.927, 23.358], [5.262, 9.571, 15.059], [7.232, 0.155, 13.687], [4.944, 1.421, 13.58], [9.021, 2.155, 19.406], [5.279, 7.182, 23.734], [0.176, 7.193, 16.268], [8.091, 0.178, 23.783], [7.632, 6.792, 18.391], [2.511, 1.928, 21.971], [0.056, 5.691, 19.501], [6.241, 3.601, 20.131], [7.197, 5.009, 14.707], [0.032, 7.181, 23.728], [8.091, 3.679, 23.782], [3.983, 8.927, 23.359], [6.648, 7.179, 22.26], [4.325, 0.095, 19.855], [10.484, 5.434, 21.77], [2.289, 9.018, 19.327], [7.759, 1.929, 21.971], [7.884, 3.346, 16.593], [8.668, 5.037, 19.093], [7.604, 3.252, 18.668], [1.398, 3.679, 22.254], [5.652, 9.064, 19.558], [8.09, 7.178, 23.784], [5.279, 0.18, 23.732], [7.76, 5.43, 21.971], [7.281, 10.257, 20.09], [4.875, 2.006, 19.593], [7.762, 8.928, 21.972], [5.28, 3.68, 23.734], [3.983, 5.428, 23.36], [2.117, 3.54, 15.51], [0.463, 5.616, 17.553], [3.984, 1.927, 23.361], [0.881, 10.386, 16.898], [6.484, 8.46, 17.845], [10.484, 8.933, 21.771], [5.233, 5.433, 21.776], [6.441, 7.209, 20.123], [0.031, 3.68, 23.726], [2.838, 3.679, 23.782], [6.519, 5.267, 17.491], [3.633, 3.245, 18.661], [0.414, 1.984, 19.395], [0.994, 3.832, 19.999], [6.648, 0.178, 22.26], [10.284, 9.217, 15.498], [9.206, 7.56, 19.587], [3.947, 8.045, 19.016], [2.839, 0.178, 23.782], [1.231, 9.306, 13.929], [10.484, 1.933, 21.769], [2.512, 8.929, 21.968], [2.49, 10.469, 18.036], [9.235, 5.428, 23.356], [6.647, 3.679, 22.26], [5.232, 1.934, 21.776], [3.518, 4.0, 16.748], [8.772, 7.285, 16.865], [2.838, 7.178, 23.781], [9.214, 9.498, 19.954], [2.511, 5.429, 21.969], [3.777, 8.206, 16.326], [9.724, 5.862, 14.658], [7.657, 7.645, 14.307], [10.242, 3.551, 15.746], [10.435, 8.455, 12.368], [7.723, 9.449, 15.944], [1.318, 8.339, 17.583], [1.41, 7.174, 20.122], [8.759, 6.069, 9.972], [2.722, 2.014, 13.753], [0.821, 5.981, 12.782], [7.528, 8.725, 12.21], [0.53, 1.859, 17.421], [4.247, 5.662, 19.549], [2.257, 4.063, 12.4], [6.944, 2.649, 12.838]]}, "structure_after_r2SCAN": {"cell_angstrom": [10.5, 10.5, 29.0], "elements": "O O Si Si O O O O O Si O O O Si Si Si O O Si O Si O O Si O Si O Si O O O O O O O Si Si O Si O Si Si Si O O O Si Si O Si O O O O Si O O Si O O O O O O Si O O O O O Si O Hf O O O O Hf Hf Hf O O O O O Hf O Hf O Hf O O O O Hf Hf O O Hf O O O Hf Hf Hf O O O O Hf O O Hf O O Hf Hf O O O O O O O O Hf O Hf O O O O Hf O O O Hf Hf O Hf O O Hf O Sr O O Sr O Sr O O O Sr Sr Sr O Sr O Sr", "tags": "0101110001010011111010110011101101100000001000010100000110111011010100112212122211112121211122221212111212221122211211221221111211121221222112121111111111111111", "positions_angstrom": [[4.548, 9.423, 6.257], [9.903, 3.593, 9.24], [1.286, 8.733, 8.866], [0.75, 2.766, 9.613], [4.03, 2.745, 10.824], [3.7, 0.178, 10.31], [8.358, 1.677, 8.427], [8.595, 7.397, 7.721], [8.01, 4.345, 7.532], [4.664, 6.61, 10.214], [7.079, 8.586, 5.768], [9.326, 0.279, 11.371], [4.397, 6.359, 8.644], [4.321, 5.8, 7.148], [3.854, 9.457, 11.427], [10.15, 9.422, 10.994], [9.046, 8.671, 10.013], [3.378, 5.859, 16.93], [8.066, 6.179, 14.015], [0.946, 1.65, 8.409], [9.355, 7.314, 9.133], [2.76, 8.645, 8.179], [5.94, 1.318, 9.674], [6.475, 4.321, 15.93], [8.089, 6.135, 5.541], [7.242, 4.876, 6.188], [5.252, 9.627, 12.238], [4.314, 1.573, 9.733], [2.665, 9.398, 12.49], [6.336, 0.711, 5.285], [7.052, 4.081, 10.801], [3.87, 5.407, 10.933], [6.229, 2.314, 7.325], [5.976, 1.81, 18.05], [5.049, 3.685, 15.553], [0.662, 1.818, 6.798], [0.393, 9.435, 6.191], [3.767, 2.085, 8.259], [6.037, 2.273, 5.727], [2.039, 2.406, 6.223], [8.977, 3.139, 7.996], [6.831, 1.205, 8.325], [10.105, 1.507, 12.221], [0.237, 0.528, 5.892], [6.647, 10.227, 7.704], [4.456, 2.57, 5.586], [3.451, 2.866, 6.842], [7.52, 5.558, 10.9], [1.895, 8.942, 5.75], [3.009, 4.026, 10.987], [9.952, 2.892, 6.714], [6.951, 3.549, 5.216], [3.434, 4.455, 7.124], [9.718, 8.455, 5.598], [8.378, 7.651, 6.133], [0.622, 2.056, 11.044], [1.958, 3.853, 9.726], [3.227, 8.516, 6.605], [9.274, 2.641, 12.952], [0.527, 0.694, 13.254], [2.047, 10.306, 15.25], [3.613, 6.975, 6.277], [9.397, 10.019, 17.978], [4.01, 8.03, 10.628], [6.135, 9.835, 6.207], [8.182, 5.966, 12.368], [0.512, 7.299, 9.043], [6.256, 6.656, 10.645], [0.296, 9.447, 7.804], [5.799, 5.492, 6.581], [5.547, 10.508, 13.698], [1.081, 9.566, 10.225], [1.126, 0.167, 22.072], [4.961, 8.922, 21.593], [1.429, 7.376, 14.587], [-0.243, 0.171, 23.545], [0.619, 0.058, 19.992], [8.963, 1.917, 23.172], [1.125, 7.167, 22.071], [8.963, 8.916, 23.175], [5.16, 9.619, 14.96], [7.167, 0.185, 13.606], [4.865, 1.426, 13.43], [8.774, 2.134, 19.209], [5.006, 7.17, 23.551], [-0.001, 7.169, 16.154], [7.818, 0.167, 23.601], [7.391, 6.763, 18.219], [2.238, 1.917, 21.788], [-0.198, 5.674, 19.344], [5.999, 3.58, 19.94], [7.035, 5.012, 14.548], [-0.242, 7.17, 23.546], [7.817, 3.668, 23.599], [3.71, 8.916, 23.176], [6.374, 7.168, 22.077], [4.133, 0.088, 19.683], [10.21, 5.423, 21.588], [2.062, 9.003, 19.203], [7.486, 1.918, 21.789], [7.663, 3.298, 16.396], [8.428, 5.012, 18.906], [7.362, 3.235, 18.477], [1.125, 3.668, 22.072], [5.426, 9.046, 19.374], [7.817, 7.166, 23.602], [5.006, 0.169, 23.55], [7.486, 5.418, 21.788], [7.047, 10.234, 19.895], [4.637, 2.008, 19.392], [7.488, 8.917, 21.789], [5.006, 3.669, 23.551], [3.71, 5.417, 23.177], [1.913, 3.539, 15.35], [0.269, 5.587, 17.414], [3.711, 1.916, 23.178], [0.679, 10.364, 16.772], [6.229, 8.412, 17.652], [10.211, 8.922, 21.589], [4.96, 5.422, 21.594], [6.192, 7.186, 19.941], [-0.243, 3.669, 23.544], [2.565, 3.668, 23.599], [6.305, 5.224, 17.297], [3.41, 3.263, 18.458], [0.165, 1.979, 19.249], [0.743, 3.824, 19.834], [6.375, 0.166, 22.078], [10.126, 9.184, 15.343], [8.95, 7.535, 19.432], [3.709, 8.037, 18.853], [2.566, 0.167, 23.6], [1.118, 9.268, 13.847], [10.21, 1.922, 21.586], [2.239, 8.918, 21.785], [2.263, 10.478, 17.933], [8.962, 5.417, 23.174], [6.374, 3.668, 22.077], [4.959, 1.923, 21.593], [3.334, 4.021, 16.552], [8.586, 7.253, 16.737], [2.565, 7.167, 23.598], [8.976, 9.478, 19.763], [2.238, 5.418, 21.787], [3.658, 8.236, 16.204], [9.578, 5.842, 14.576], [7.524, 7.644, 14.202], [10.046, 3.493, 15.586], [10.328, 8.476, 12.285], [7.587, 9.462, 15.866], [1.093, 8.34, 17.471], [1.166, 7.153, 19.952], [8.763, 6.07, 9.941], [2.63, 1.959, 13.683], [0.705, 5.91, 12.732], [7.489, 8.751, 12.138], [0.29, 1.826, 17.277], [3.951, 5.666, 19.383], [2.229, 4.059, 12.363], [6.836, 2.684, 12.736]]}, "run_times": ["melt and quench of 2 cells with the learned potential PET-MAD, 64 runs (160 atoms): 2,060 to 5,392 s each on 4 vCPUs (AMD EPYC, Intel Xeon).", "r²SCAN relaxation, 127 runs (160 atoms): 83 to 706 s each on 16 vCPUs (AMD EPYC, Intel Xeon).", "HSE06 single point, 4 runs (160 atoms): 406 to 810 s each on 16 vCPUs (AMD EPYC, Intel Xeon)."]}